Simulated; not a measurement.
{"material": "amorphous B₀.₇Hf₀.₃O₁.₆₅ on 4H-SiC", "family": "amorphous insulators on GaN and silicon carbide", "design": {"channel": "4H-SiC", "host": "B", "guest": "Hf", "share": 0.3, "nitrogen": 0}, "what": "one periodic stack of amorphous B₀.₇Hf₀.₃O₁.₆₅ and 4H-SiC(0001), with two interfaces", "formula": "Hf12B28C120H24O78Si120", "method": "Quenched from the melt with the learned potential PET-MAD, and partly relaxed in r²SCAN with the channel's inner planes held. The barriers use this stack's line-up, HSE06 edges for the channel, and dielectric-dependent PBE0 edges for the vibrating glass. The channel is two mirrored halves, whose backs are capped with hydrogen and face each other across a gap.", "check_against_measurements": {"summary": "Barriers for holes were compared with 18 photoemission values from three groups, mostly of simple oxides on GaN. A change of insulator within one group's values was 0.63 eV off, against 1.03 eV for predicting no change, but among the metal oxides alone it was hardly better than predicting no change. Barriers for electrons failed the same check (1.6 eV off, no better than no change), and oxynitrides, the interface's own dipole and the other properties are unchecked.", "properties": {"barrier for holes": {"bar": "missed, with an error in a change of 0.63 eV, where 0.5 was allowed and predicting no change gives 1.03", "least_change_taken_as_resolved": "0.65 eV"}}, "failed": {"barrier for electrons": "an error in a change of 1.63 eV, against a bar of 0.50 and 1.60 for predicting no change"}}, "known_limit": "Against 12 measured cases on GaN and SiC, ten of this method's conduction edges were within about 0.8 eV, as often high as low. MgO's was about 3 eV too low, and that of an oxide of Al and Ti 1.5 eV too high. So a change in the barrier for electrons between insulators was no better than predicting none.", "caveats": ["By our own rule, a cell is partly crystallised if its cations' strongest Bragg peak is over half a perfect crystal's. Glassy ones have 0.15 to 0.4 of it, and some lie between.", "The hybrid's gaps of these glasses can miss those of real films by about 2 eV either way. Silica's is 9.9 eV against a measured 8.9 (Afanas'ev and Stesmans, 2000), and MgO's barriers on GaN are 2.3 eV for holes and 0.1 for electrons, against a measured 1.2 and 2.8 (Supardan and colleagues, 2019)."], "quench_ps": 13.8, "partly_crystallised": false, "strongest_bragg_peak_of_the_cations": 0.164, "barriers_ev": {"electrons": 2.092, "holes": 3.162}, "r2scan_gap_at_one_k_point_ev": 0.126, "largest_force_left_ev_angstrom": 0.138, "structure_from_learned_potential": {"lattice_angstrom": [[9.228, 5.328, 0.0], [-9.228, 5.328, 0.0], [0.0, 0.0, 47.153]], "sites_fractional": [["Si", 0.0018, 0.5059, 0.5812], ["Si", 0.165, 0.8358, 0.5803], ["Si", 0.9961, 0.001, 0.5827], ["Si", 0.1619, 0.3319, 0.581], ["Si", 0.3287, 0.668, 0.5802], ["Si", 0.3349, 0.1674, 0.5818], ["Si", 0.4989, 0.5024, 0.5742], ["Si", 0.6603, 0.8391, 0.5816], ["Si", 0.4981, 0.9971, 0.5795], ["Si", 0.6689, 0.3353, 0.5792], ["Si", 0.8371, 0.6698, 0.5809], ["Si", 0.8273, 0.1745, 0.5822], ["C", 0.1655, 0.669, 0.5666], ["C", 0.3337, 0.0022, 0.5677], ["C", 0.166, 0.1665, 0.5691], ["C", 0.3307, 0.4999, 0.5675], ["C", 0.4956, 0.8308, 0.5663], ["C", 0.5008, 0.3362, 0.5676], ["C", 0.6668, 0.6717, 0.5693], ["C", 0.8304, 0.005, 0.5695], ["C", 0.6626, 0.1667, 0.5665], ["C", 0.8339, 0.5021, 0.5672], ["C", 0.9985, 0.838, 0.5673], ["C", 0.9972, 0.3354, 0.5681], ["Si", 0.1663, 0.6672, 0.5274], ["Si", 0.3331, 0.0001, 0.5278], ["Si", 0.1658, 0.1656, 0.5284], ["Si", 0.3323, 0.4998, 0.527], ["Si", 0.4991, 0.8331, 0.5271], ["Si", 0.4999, 0.3331, 0.5269], ["Si", 0.6674, 0.6684, 0.5275], ["Si", 0.833, 0.0015, 0.5286], ["Si", 0.6665, 0.1664, 0.5272], ["Si", 0.8345, 0.5005, 0.5276], ["Si", 0.0, 0.8345, 0.5278], ["Si", 0.9988, 0.3333, 0.528], ["C", 0.1667, 0.5, 0.5145], ["C", 0.3333, 0.8333, 0.5145], ["C", 0.1667, 1.0, 0.5145], ["C", 0.3333, 0.3333, 0.5145], ["C", 0.5, 0.6667, 0.5145], ["C", 0.5, 0.1667, 0.5145], ["C", 0.6667, 0.5, 0.5145], ["C", 0.8333, 0.8333, 0.5145], ["C", 0.6667, 1.0, 0.5145], ["C", 0.8333, 0.3333, 0.5145], ["C", 0.0, 0.6667, 0.5145], ["C", 0.0, 0.1667, 0.5145], ["Si", 0.1667, 0.5, 0.4744], ["Si", 0.3333, 0.8333, 0.4744], ["Si", 0.1667, 1.0, 0.4744], ["Si", 0.3333, 0.3333, 0.4744], ["Si", 0.5, 0.6667, 0.4744], ["Si", 0.5, 0.1667, 0.4744], ["Si", 0.6667, 0.5, 0.4744], ["Si", 0.8333, 0.8333, 0.4744], ["Si", 0.6667, 1.0, 0.4744], ["Si", 0.8333, 0.3333, 0.4744], ["Si", 0.0, 0.6667, 0.4744], ["Si", 0.0, 0.1667, 0.4744], ["C", 0.1667, 0.6667, 0.461], ["C", 0.3333, 0.0, 0.461], ["C", 0.1667, 0.1667, 0.461], ["C", 0.3333, 0.5, 0.461], ["C", 0.5, 0.8333, 0.461], ["C", 0.5, 0.3333, 0.461], ["C", 0.6667, 0.6667, 0.461], ["C", 0.8333, 0.0, 0.461], ["C", 0.6667, 0.1667, 0.461], ["C", 0.8333, 0.5, 0.461], ["C", 0.0, 0.8333, 0.461], ["C", 0.0, 0.3333, 0.461], ["Si", 0.1667, 0.6667, 0.421], ["Si", 0.3333, 0.0, 0.421], ["Si", 0.1667, 0.1667, 0.421], ["Si", 0.3333, 0.5, 0.421], ["Si", 0.5, 0.8333, 0.421], ["Si", 0.5, 0.3333, 0.421], ["Si", 0.6667, 0.6667, 0.421], ["Si", 0.8333, 0.0, 0.421], ["Si", 0.6667, 0.1667, 0.421], ["Si", 0.8333, 0.5, 0.421], ["Si", 0.0, 0.8333, 0.421], ["Si", 0.0, 0.3333, 0.421], ["C", 1.0, 0.5, 0.4078], ["C", 0.1667, 0.8333, 0.4078], ["C", 0.0, 0.0, 0.4078], ["C", 0.1667, 0.3333, 0.4078], ["C", 0.3333, 0.6667, 0.4078], ["C", 0.3333, 0.1667, 0.4078], ["C", 0.5, 0.5, 0.4078], ["C", 0.6667, 0.8333, 0.4078], ["C", 0.5, 1.0, 0.4078], ["C", 0.6667, 0.3333, 0.4078], ["C", 0.8333, 0.6667, 0.4078], ["C", 0.8333, 0.1667, 0.4078], ["Si", 1.0, 0.5, 0.3676], ["Si", 0.1667, 0.8333, 0.3676], ["Si", 0.0, 0.0, 0.3676], ["Si", 0.1667, 0.3333, 0.3676], ["Si", 0.3333, 0.6667, 0.3676], ["Si", 0.3333, 0.1667, 0.3676], ["Si", 0.5, 0.5, 0.3676], ["Si", 0.6667, 0.8333, 0.3676], ["Si", 0.5, 1.0, 0.3676], ["Si", 0.6667, 0.3333, 0.3676], ["Si", 0.8333, 0.6667, 0.3676], ["Si", 0.8333, 0.1667, 0.3676], ["C", 0.1667, 0.6667, 0.3542], ["C", 0.3333, 0.0, 0.3542], ["C", 0.1667, 0.1667, 0.3542], ["C", 0.3333, 0.5, 0.3542], ["C", 0.5, 0.8333, 0.3542], ["C", 0.5, 0.3333, 0.3542], ["C", 0.6667, 0.6667, 0.3542], ["C", 0.8333, 0.0, 0.3542], ["C", 0.6667, 0.1667, 0.3542], ["C", 0.8333, 0.5, 0.3542], ["C", 0.0, 0.8333, 0.3542], ["C", 0.0, 0.3333, 0.3542], ["H", 0.1667, 0.6667, 0.3315], ["H", 0.3333, 0.0, 0.3315], ["H", 0.1667, 0.1667, 0.3315], ["H", 0.3333, 0.5, 0.3315], ["H", 0.5, 0.8333, 0.3315], ["H", 0.5, 0.3333, 0.3315], ["H", 0.6667, 0.6667, 0.3315], ["H", 0.8333, 0.0, 0.3315], ["H", 0.6667, 0.1667, 0.3315], ["H", 0.8333, 0.5, 0.3315], ["H", 0.0, 0.8333, 0.3315], ["H", 0.0, 0.3333, 0.3315], ["Si", 0.0025, 0.5026, 0.0], ["Si", 0.1628, 0.8298, 0.9988], ["Si", 0.0021, 0.001, 0.999], ["Si", 0.1664, 0.3303, 0.9983], ["Si", 0.3349, 0.6639, 0.9984], ["Si", 0.3394, 0.17, 0.0], ["Si", 0.4961, 0.4976, 0.0013], ["Si", 0.6671, 0.8292, 0.9994], ["Si", 0.4968, 0.996, 0.9996], ["Si", 0.6605, 0.3324, 0.0007], ["Si", 0.8282, 0.6686, 0.9999], ["Si", 0.8317, 0.1735, 0.9972], ["C", 0.1694, 0.6679, 0.0129], ["C", 0.3306, 0.9978, 0.0125], ["C", 0.1688, 0.166, 0.0125], ["C", 0.3289, 0.4969, 0.0135], ["C", 0.5012, 0.8316, 0.0127], ["C", 0.4992, 0.3339, 0.0152], ["C", 0.6641, 0.6654, 0.0145], ["C", 0.8335, 0.0035, 0.0109], ["C", 0.6647, 0.1661, 0.0126], ["C", 0.8321, 0.5007, 0.0122], ["C", 0.9982, 0.8327, 0.0129], ["C", 0.0001, 0.3331, 0.0122], ["Si", 0.1677, 0.6671, 0.053], ["Si", 0.3325, 0.9994, 0.0529], ["Si", 0.1673, 0.1668, 0.0529], ["Si", 0.3319, 0.4993, 0.0532], ["Si", 0.5002, 0.8327, 0.0529], ["Si", 0.4997, 0.3333, 0.0541], ["Si", 0.6662, 0.6666, 0.0538], ["Si", 0.8333, 0.0011, 0.0523], ["Si", 0.6666, 0.1663, 0.0529], ["Si", 0.833, 0.5003, 0.0529], ["Si", 0.9999, 0.8334, 0.0531], ["Si", 0.0001, 0.333, 0.0527], ["C", 0.1667, 0.5, 0.0666], ["C", 0.3333, 0.8333, 0.0666], ["C", 0.1667, 1.0, 0.0666], ["C", 0.3333, 0.3333, 0.0666], ["C", 0.5, 0.6667, 0.0666], ["C", 0.5, 0.1667, 0.0666], ["C", 0.6667, 0.5, 0.0666], ["C", 0.8333, 0.8333, 0.0666], ["C", 0.6667, 1.0, 0.0666], ["C", 0.8333, 0.3333, 0.0666], ["C", 0.0, 0.6667, 0.0666], ["C", 0.0, 0.1667, 0.0666], ["Si", 0.1667, 0.5, 0.1068], ["Si", 0.3333, 0.8333, 0.1068], ["Si", 0.1667, 1.0, 0.1068], ["Si", 0.3333, 0.3333, 0.1068], ["Si", 0.5, 0.6667, 0.1068], ["Si", 0.5, 0.1667, 0.1068], ["Si", 0.6667, 0.5, 0.1068], ["Si", 0.8333, 0.8333, 0.1068], ["Si", 0.6667, 1.0, 0.1068], ["Si", 0.8333, 0.3333, 0.1068], ["Si", 0.0, 0.6667, 0.1068], ["Si", 0.0, 0.1667, 0.1068], ["C", 0.1667, 0.6667, 0.1202], ["C", 0.3333, 0.0, 0.1202], ["C", 0.1667, 0.1667, 0.1202], ["C", 0.3333, 0.5, 0.1202], ["C", 0.5, 0.8333, 0.1202], ["C", 0.5, 0.3333, 0.1202], ["C", 0.6667, 0.6667, 0.1202], ["C", 0.8333, 0.0, 0.1202], ["C", 0.6667, 0.1667, 0.1202], ["C", 0.8333, 0.5, 0.1202], ["C", 0.0, 0.8333, 0.1202], ["C", 0.0, 0.3333, 0.1202], ["Si", 0.1667, 0.6667, 0.1602], ["Si", 0.3333, 0.0, 0.1602], ["Si", 0.1667, 0.1667, 0.1602], ["Si", 0.3333, 0.5, 0.1602], ["Si", 0.5, 0.8333, 0.1602], ["Si", 0.5, 0.3333, 0.1602], ["Si", 0.6667, 0.6667, 0.1602], ["Si", 0.8333, 0.0, 0.1602], ["Si", 0.6667, 0.1667, 0.1602], ["Si", 0.8333, 0.5, 0.1602], ["Si", 0.0, 0.8333, 0.1602], ["Si", 0.0, 0.3333, 0.1602], ["C", 1.0, 0.5, 0.1734], ["C", 0.1667, 0.8333, 0.1734], ["C", 0.0, 0.0, 0.1734], ["C", 0.1667, 0.3333, 0.1734], ["C", 0.3333, 0.6667, 0.1734], ["C", 0.3333, 0.1667, 0.1734], ["C", 0.5, 0.5, 0.1734], ["C", 0.6667, 0.8333, 0.1734], ["C", 0.5, 1.0, 0.1734], ["C", 0.6667, 0.3333, 0.1734], ["C", 0.8333, 0.6667, 0.1734], ["C", 0.8333, 0.1667, 0.1734], ["Si", 1.0, 0.5, 0.2136], ["Si", 0.1667, 0.8333, 0.2136], ["Si", 0.0, 0.0, 0.2136], ["Si", 0.1667, 0.3333, 0.2136], ["Si", 0.3333, 0.6667, 0.2136], ["Si", 0.3333, 0.1667, 0.2136], ["Si", 0.5, 0.5, 0.2136], ["Si", 0.6667, 0.8333, 0.2136], ["Si", 0.5, 1.0, 0.2136], ["Si", 0.6667, 0.3333, 0.2136], ["Si", 0.8333, 0.6667, 0.2136], ["Si", 0.8333, 0.1667, 0.2136], ["C", 0.1667, 0.6667, 0.227], ["C", 0.3333, 0.0, 0.227], ["C", 0.1667, 0.1667, 0.227], ["C", 0.3333, 0.5, 0.227], ["C", 0.5, 0.8333, 0.227], ["C", 0.5, 0.3333, 0.227], ["C", 0.6667, 0.6667, 0.227], ["C", 0.8333, 0.0, 0.227], ["C", 0.6667, 0.1667, 0.227], ["C", 0.8333, 0.5, 0.227], ["C", 0.0, 0.8333, 0.227], ["C", 0.0, 0.3333, 0.227], ["H", 0.1667, 0.6667, 0.2497], ["H", 0.3333, 0.0, 0.2497], ["H", 0.1667, 0.1667, 0.2497], ["H", 0.3333, 0.5, 0.2497], ["H", 0.5, 0.8333, 0.2497], ["H", 0.5, 0.3333, 0.2497], ["H", 0.6667, 0.6667, 0.2497], ["H", 0.8333, 0.0, 0.2497], ["H", 0.6667, 0.1667, 0.2497], ["H", 0.8333, 0.5, 0.2497], ["H", 0.0, 0.8333, 0.2497], ["H", 0.0, 0.3333, 0.2497], ["O", 0.5037, 0.4182, 0.6602], ["B", 0.9754, 0.0144, 0.6459], ["B", 0.9587, 0.5183, 0.9402], ["Hf", 0.3247, 0.3253, 0.7793], ["B", 0.0705, 0.1586, 0.6872], ["O", 0.5085, 0.9785, 0.6138], ["O", 0.8804, 0.119, 0.7722], ["O", 0.3204, 0.2392, 0.8164], ["O", 0.9449, 0.5734, 0.7095], ["O", 0.1387, 0.1259, 0.7656], ["O", 0.1604, 0.3455, 0.6148], ["B", 0.4825, 0.5656, 0.7252], ["O", 0.4269, 0.0096, 0.8984], ["O", 0.8728, 0.1736, 0.8204], ["Hf", 0.722, 0.2223, 0.8274], ["B", 0.0752, 0.0202, 0.9392], ["B", 0.497, 0.914, 0.808], ["O", 0.9178, 0.3523, 0.6877], ["O", 0.1337, 0.9385, 0.7928], ["Hf", 0.4256, 0.6857, 0.7793], ["O", 0.5283, 0.58, 0.698], ["O", 0.3473, 0.6594, 0.9643], ["O", 0.482, 0.6726, 0.7402], ["O", 0.0011, 0.6496, 0.9273], ["O", 0.0817, 0.5726, 0.668], ["B", 0.4286, 0.8907, 0.6727], ["O", 0.7293, 0.2799, 0.721], ["O", 0.0063, 0.0023, 0.9647], ["O", 0.4355, 0.4279, 0.7382], ["O", 0.84, 0.1353, 0.7135], ["O", 0.3188, 0.6552, 0.6145], ["Hf", 0.1918, 0.5007, 0.6415], ["O", 0.2053, 0.6067, 0.7683], ["B", 0.0664, 0.7857, 0.9398], ["O", 0.8277, 0.1967, 0.9624], ["O", 0.4736, 0.7609, 0.9115], ["O", 0.5102, 0.304, 0.9243], ["O", 0.8679, 0.3877, 0.927], ["O", 0.0098, 0.028, 0.7041], ["O", 0.9783, 0.6556, 0.77], ["B", 0.1271, 0.4687, 0.7587], ["O", 0.4908, 0.4914, 0.9674], ["Hf", 0.4665, 0.2243, 0.6521], ["B", 0.5787, 0.1914, 0.721], ["B", 0.7177, 0.7125, 0.9511], ["O", 0.1805, 0.3762, 0.7601], ["O", 0.5001, 0.2591, 0.7191], ["O", 0.6716, 0.8057, 0.9645], ["Hf", 0.1816, 0.8012, 0.7766], ["O", 0.654, 0.2082, 0.6554], ["O", 0.6569, 0.6573, 0.9263], ["Hf", 0.004, 0.6896, 0.6412], ["Hf", 0.5136, 0.9441, 0.9264], ["O", 0.2823, 0.4059, 0.9204], ["O", 0.382, 0.9822, 0.6622], ["O", 0.5694, 0.3117, 0.8188], ["B", 0.43, 0.2592, 0.8337], ["O", 0.2952, 0.8802, 0.7419], ["O", 0.4875, 0.9862, 0.9655], ["O", 0.0152, 0.5224, 0.6158], ["O", 0.2729, 0.1125, 0.672], ["B", 0.0822, 0.0296, 0.7892], ["Hf", 0.5502, 0.2157, 0.8919], ["B", 0.7966, 0.2476, 0.9378], ["B", 0.601, 0.3231, 0.7906], ["O", 0.8932, 0.7722, 0.7068], ["O", 0.5221, 0.0474, 0.7201], ["O", 0.1576, 0.8312, 0.614], ["O", 0.8044, 0.1951, 0.6166], ["O", 0.6371, 0.8466, 0.6158], ["O", 0.635, 0.3244, 0.9662], ["O", 0.8375, 0.6004, 0.6691], ["B", 0.195, 0.2905, 0.9368], ["O", 0.5162, 0.8611, 0.6565], ["O", 0.3642, 0.1805, 0.6153], ["O", 0.6696, 0.323, 0.6138], ["O", 0.3484, 0.5152, 0.6634], ["O", 0.4151, 0.5192, 0.7963], ["O", 0.3701, 0.1914, 0.9655], ["B", 0.9801, 0.4973, 0.6887], ["O", 0.3767, 0.8272, 0.6985], ["O", 0.7362, 0.3412, 0.7855], ["O", 0.4336, 0.2382, 0.861], ["O", 0.1386, 0.1516, 0.9258], ["B", 0.5424, 0.381, 0.7375], ["O", 0.6844, 0.4928, 0.7381], ["B", 0.8823, 0.6498, 0.6951], ["O", 0.1357, 0.279, 0.7024], ["B", 0.4599, 0.5022, 0.6741], ["O", 0.0661, 0.8998, 0.9261], ["O", 0.0396, 0.1474, 0.6586], ["O", 0.1485, 0.8176, 0.9644], ["B", 0.8271, 0.248, 0.7072], ["O", 0.5831, 0.8648, 0.7971], ["B", 0.3936, 0.9168, 0.7211], ["Hf", 0.8511, 0.4791, 0.7513], ["O", 0.8145, 0.6826, 0.9653], ["O", 0.5427, 0.042, 0.8206], ["O", 0.7197, 0.2752, 0.8651], ["B", 0.5529, 0.8954, 0.6289], ["O", 0.9852, 0.0015, 0.6171], ["O", 0.8487, 0.6704, 0.6144], ["O", 0.9041, 0.8907, 0.6622], ["O", 0.5054, 0.3058, 0.7698], ["B", 0.5036, 0.2807, 0.9525], ["B", 0.908, 0.1069, 0.7999], ["B", 0.9329, 0.8937, 0.691], ["O", 0.6899, 0.1486, 0.9198], ["B", 0.2477, 0.9753, 0.6696], ["O", 0.0099, 0.5124, 0.9661], ["B", 0.7162, 0.2405, 0.6299], ["Hf", 0.4424, 0.5917, 0.9351], ["O", 0.9825, 0.0346, 0.8064], ["Hf", 0.0126, 0.1878, 0.7394], ["O", 0.9948, 0.4022, 0.7455], ["O", 0.3491, 0.8196, 0.8013], ["O", 0.1592, 0.3151, 0.964], ["O", 0.1242, 0.8498, 0.6698]]}, "structure_after_r2scan": {"lattice_angstrom": [[9.228, 5.328, 0.0], [-9.228, 5.328, 0.0], [0.0, 0.0, 47.153]], "sites_fractional": [["Si", 0.0029, 0.504, 0.5814], ["Si", 0.1663, 0.8347, 0.5809], ["Si", 0.9976, 0.0001, 0.5833], ["Si", 0.1629, 0.3303, 0.5812], ["Si", 0.3308, 0.6669, 0.5804], ["Si", 0.3351, 0.1655, 0.5822], ["Si", 0.4997, 0.501, 0.5746], ["Si", 0.663, 0.8371, 0.5813], ["Si", 0.5, 0.9952, 0.58], ["Si", 0.6685, 0.3323, 0.58], ["Si", 0.8374, 0.6679, 0.5814], ["Si", 0.8294, 0.173, 0.5823], ["C", 0.1668, 0.6682, 0.567], ["C", 0.335, 0.0006, 0.5682], ["C", 0.1667, 0.165, 0.5692], ["C", 0.3311, 0.4985, 0.5676], ["C", 0.4973, 0.8298, 0.5664], ["C", 0.5011, 0.3342, 0.568], ["C", 0.6683, 0.6702, 0.5692], ["C", 0.8325, 0.004, 0.5697], ["C", 0.6638, 0.1651, 0.5669], ["C", 0.8338, 0.4998, 0.5678], ["C", 0.9994, 0.8367, 0.5678], ["C", 0.9985, 0.3343, 0.5683], ["Si", 0.1666, 0.6671, 0.5276], ["Si", 0.3332, 0.9997, 0.528], ["Si", 0.166, 0.1653, 0.5285], ["Si", 0.3325, 0.4997, 0.527], ["Si", 0.4991, 0.8328, 0.5272], ["Si", 0.5, 0.3329, 0.5271], ["Si", 0.6674, 0.6678, 0.5275], ["Si", 0.8334, 0.0014, 0.5286], ["Si", 0.6666, 0.1662, 0.5274], ["Si", 0.8344, 0.5, 0.5279], ["Si", 0.0002, 0.8342, 0.5281], ["Si", 0.999, 0.333, 0.5281], ["C", 0.1667, 0.5, 0.5145], ["C", 0.3333, 0.8333, 0.5145], ["C", 0.1667, 1.0, 0.5145], ["C", 0.3333, 0.3333, 0.5145], ["C", 0.5, 0.6667, 0.5145], ["C", 0.5, 0.1667, 0.5145], ["C", 0.6667, 0.5, 0.5145], ["C", 0.8333, 0.8333, 0.5145], ["C", 0.6667, 1.0, 0.5145], ["C", 0.8333, 0.3333, 0.5145], ["C", 0.0, 0.6667, 0.5145], ["C", 0.0, 0.1667, 0.5145], ["Si", 0.1667, 0.5, 0.4744], ["Si", 0.3333, 0.8333, 0.4744], ["Si", 0.1667, 1.0, 0.4744], ["Si", 0.3333, 0.3333, 0.4744], ["Si", 0.5, 0.6667, 0.4744], ["Si", 0.5, 0.1667, 0.4744], ["Si", 0.6667, 0.5, 0.4744], ["Si", 0.8333, 0.8333, 0.4744], ["Si", 0.6667, 1.0, 0.4744], ["Si", 0.8333, 0.3333, 0.4744], ["Si", 0.0, 0.6667, 0.4744], ["Si", 0.0, 0.1667, 0.4744], ["C", 0.1667, 0.6667, 0.461], ["C", 0.3333, 0.0, 0.461], ["C", 0.1667, 0.1667, 0.461], ["C", 0.3333, 0.5, 0.461], ["C", 0.5, 0.8333, 0.461], ["C", 0.5, 0.3333, 0.461], ["C", 0.6667, 0.6667, 0.461], ["C", 0.8333, 0.0, 0.461], ["C", 0.6667, 0.1667, 0.461], ["C", 0.8333, 0.5, 0.461], ["C", 0.0, 0.8333, 0.461], ["C", 0.0, 0.3333, 0.461], ["Si", 0.1667, 0.6667, 0.421], ["Si", 0.3333, 0.0, 0.421], ["Si", 0.1667, 0.1667, 0.421], ["Si", 0.3333, 0.5, 0.421], ["Si", 0.5, 0.8333, 0.421], ["Si", 0.5, 0.3333, 0.421], ["Si", 0.6667, 0.6667, 0.421], ["Si", 0.8333, 0.0, 0.421], ["Si", 0.6667, 0.1667, 0.421], ["Si", 0.8333, 0.5, 0.421], ["Si", 0.0, 0.8333, 0.421], ["Si", 0.0, 0.3333, 0.421], ["C", 1.0, 0.5, 0.4078], ["C", 0.1667, 0.8333, 0.4078], ["C", 0.0, 0.0, 0.4078], ["C", 0.1667, 0.3333, 0.4078], ["C", 0.3333, 0.6667, 0.4078], ["C", 0.3333, 0.1667, 0.4078], ["C", 0.5, 0.5, 0.4078], ["C", 0.6667, 0.8333, 0.4078], ["C", 0.5, 1.0, 0.4078], ["C", 0.6667, 0.3333, 0.4078], ["C", 0.8333, 0.6667, 0.4078], ["C", 0.8333, 0.1667, 0.4078], ["Si", 1.0, 0.5, 0.3676], ["Si", 0.1667, 0.8333, 0.3676], ["Si", 0.0, 0.0, 0.3676], ["Si", 0.1667, 0.3333, 0.3676], ["Si", 0.3333, 0.6667, 0.3676], ["Si", 0.3333, 0.1667, 0.3676], ["Si", 0.5, 0.5, 0.3676], ["Si", 0.6667, 0.8333, 0.3676], ["Si", 0.5, 1.0, 0.3676], ["Si", 0.6667, 0.3333, 0.3676], ["Si", 0.8333, 0.6667, 0.3676], ["Si", 0.8333, 0.1667, 0.3676], ["C", 0.1667, 0.6667, 0.3542], ["C", 0.3333, 0.0, 0.3542], ["C", 0.1667, 0.1667, 0.3542], ["C", 0.3333, 0.5, 0.3542], ["C", 0.5, 0.8333, 0.3542], ["C", 0.5, 0.3333, 0.3542], ["C", 0.6667, 0.6667, 0.3542], ["C", 0.8333, 0.0, 0.3542], ["C", 0.6667, 0.1667, 0.3542], ["C", 0.8333, 0.5, 0.3542], ["C", 0.0, 0.8333, 0.3542], ["C", 0.0, 0.3333, 0.3542], ["H", 0.1667, 0.6667, 0.3315], ["H", 0.3333, 0.0, 0.3315], ["H", 0.1667, 0.1667, 0.3315], ["H", 0.3333, 0.5, 0.3315], ["H", 0.5, 0.8333, 0.3315], ["H", 0.5, 0.3333, 0.3315], ["H", 0.6667, 0.6667, 0.3315], ["H", 0.8333, 0.0, 0.3315], ["H", 0.6667, 0.1667, 0.3315], ["H", 0.8333, 0.5, 0.3315], ["H", 0.0, 0.8333, 0.3315], ["H", 0.0, 0.3333, 0.3315], ["Si", 0.0029, 0.5017, 0.0007], ["Si", 0.163, 0.8292, 0.9995], ["Si", 0.0027, 0.0003, 0.9998], ["Si", 0.1669, 0.3297, 0.999], ["Si", 0.3363, 0.664, 0.9989], ["Si", 0.3403, 0.1696, 0.0005], ["Si", 0.4974, 0.4972, 0.0019], ["Si", 0.668, 0.8296, 0.0001], ["Si", 0.4981, 0.996, 0.0004], ["Si", 0.6619, 0.3317, 0.0015], ["Si", 0.8294, 0.6686, 0.0007], ["Si", 0.8333, 0.1726, 0.9985], ["C", 0.17, 0.6673, 0.0131], ["C", 0.3311, 0.9972, 0.0127], ["C", 0.1696, 0.1655, 0.0129], ["C", 0.3298, 0.4967, 0.0137], ["C", 0.5019, 0.8314, 0.0131], ["C", 0.5001, 0.3336, 0.0155], ["C", 0.6647, 0.6652, 0.0148], ["C", 0.8344, 0.0028, 0.0114], ["C", 0.6657, 0.1655, 0.0132], ["C", 0.8329, 0.5005, 0.0125], ["C", 0.9991, 0.8324, 0.0134], ["C", 0.0012, 0.3331, 0.0128], ["Si", 0.168, 0.667, 0.053], ["Si", 0.3325, 0.9993, 0.053], ["Si", 0.1676, 0.1667, 0.053], ["Si", 0.3321, 0.4993, 0.0532], ["Si", 0.5004, 0.8326, 0.053], ["Si", 0.4998, 0.3333, 0.0542], ["Si", 0.6662, 0.6665, 0.0539], ["Si", 0.8333, 0.0008, 0.0525], ["Si", 0.6667, 0.1662, 0.0532], ["Si", 0.8331, 0.5003, 0.0531], ["Si", 0.0, 0.8333, 0.0533], ["Si", 0.0005, 0.3331, 0.0529], ["C", 0.1667, 0.5, 0.0666], ["C", 0.3333, 0.8333, 0.0666], ["C", 0.1667, 1.0, 0.0666], ["C", 0.3333, 0.3333, 0.0666], ["C", 0.5, 0.6667, 0.0666], ["C", 0.5, 0.1667, 0.0666], ["C", 0.6667, 0.5, 0.0666], ["C", 0.8333, 0.8333, 0.0666], ["C", 0.6667, 1.0, 0.0666], ["C", 0.8333, 0.3333, 0.0666], ["C", 0.0, 0.6667, 0.0666], ["C", 0.0, 0.1667, 0.0666], ["Si", 0.1667, 0.5, 0.1068], ["Si", 0.3333, 0.8333, 0.1068], ["Si", 0.1667, 1.0, 0.1068], ["Si", 0.3333, 0.3333, 0.1068], ["Si", 0.5, 0.6667, 0.1068], ["Si", 0.5, 0.1667, 0.1068], ["Si", 0.6667, 0.5, 0.1068], ["Si", 0.8333, 0.8333, 0.1068], ["Si", 0.6667, 1.0, 0.1068], ["Si", 0.8333, 0.3333, 0.1068], ["Si", 0.0, 0.6667, 0.1068], ["Si", 0.0, 0.1667, 0.1068], ["C", 0.1667, 0.6667, 0.1202], ["C", 0.3333, 0.0, 0.1202], ["C", 0.1667, 0.1667, 0.1202], ["C", 0.3333, 0.5, 0.1202], ["C", 0.5, 0.8333, 0.1202], ["C", 0.5, 0.3333, 0.1202], ["C", 0.6667, 0.6667, 0.1202], ["C", 0.8333, 0.0, 0.1202], ["C", 0.6667, 0.1667, 0.1202], ["C", 0.8333, 0.5, 0.1202], ["C", 0.0, 0.8333, 0.1202], ["C", 0.0, 0.3333, 0.1202], ["Si", 0.1667, 0.6667, 0.1602], ["Si", 0.3333, 0.0, 0.1602], ["Si", 0.1667, 0.1667, 0.1602], ["Si", 0.3333, 0.5, 0.1602], ["Si", 0.5, 0.8333, 0.1602], ["Si", 0.5, 0.3333, 0.1602], ["Si", 0.6667, 0.6667, 0.1602], ["Si", 0.8333, 0.0, 0.1602], ["Si", 0.6667, 0.1667, 0.1602], ["Si", 0.8333, 0.5, 0.1602], ["Si", 0.0, 0.8333, 0.1602], ["Si", 0.0, 0.3333, 0.1602], ["C", 1.0, 0.5, 0.1734], ["C", 0.1667, 0.8333, 0.1734], ["C", 0.0, 0.0, 0.1734], ["C", 0.1667, 0.3333, 0.1734], ["C", 0.3333, 0.6667, 0.1734], ["C", 0.3333, 0.1667, 0.1734], ["C", 0.5, 0.5, 0.1734], ["C", 0.6667, 0.8333, 0.1734], ["C", 0.5, 1.0, 0.1734], ["C", 0.6667, 0.3333, 0.1734], ["C", 0.8333, 0.6667, 0.1734], ["C", 0.8333, 0.1667, 0.1734], ["Si", 1.0, 0.5, 0.2136], ["Si", 0.1667, 0.8333, 0.2136], ["Si", 0.0, 0.0, 0.2136], ["Si", 0.1667, 0.3333, 0.2136], ["Si", 0.3333, 0.6667, 0.2136], ["Si", 0.3333, 0.1667, 0.2136], ["Si", 0.5, 0.5, 0.2136], ["Si", 0.6667, 0.8333, 0.2136], ["Si", 0.5, 1.0, 0.2136], ["Si", 0.6667, 0.3333, 0.2136], ["Si", 0.8333, 0.6667, 0.2136], ["Si", 0.8333, 0.1667, 0.2136], ["C", 0.1667, 0.6667, 0.227], ["C", 0.3333, 0.0, 0.227], ["C", 0.1667, 0.1667, 0.227], ["C", 0.3333, 0.5, 0.227], ["C", 0.5, 0.8333, 0.227], ["C", 0.5, 0.3333, 0.227], ["C", 0.6667, 0.6667, 0.227], ["C", 0.8333, 0.0, 0.227], ["C", 0.6667, 0.1667, 0.227], ["C", 0.8333, 0.5, 0.227], ["C", 0.0, 0.8333, 0.227], ["C", 0.0, 0.3333, 0.227], ["H", 0.1667, 0.6667, 0.2497], ["H", 0.3333, 0.0, 0.2497], ["H", 0.1667, 0.1667, 0.2497], ["H", 0.3333, 0.5, 0.2497], ["H", 0.5, 0.8333, 0.2497], ["H", 0.5, 0.3333, 0.2497], ["H", 0.6667, 0.6667, 0.2497], ["H", 0.8333, 0.0, 0.2497], ["H", 0.6667, 0.1667, 0.2497], ["H", 0.8333, 0.5, 0.2497], ["H", 0.0, 0.8333, 0.2497], ["H", 0.0, 0.3333, 0.2497], ["O", 0.5034, 0.3998, 0.663], ["B", 0.9861, 0.0097, 0.6467], ["B", 0.9606, 0.5146, 0.9407], ["Hf", 0.3336, 0.3076, 0.7817], ["B", 0.0895, 0.1455, 0.6893], ["O", 0.5147, 0.9766, 0.6144], ["O", 0.8854, 0.088, 0.7734], ["O", 0.335, 0.2185, 0.8176], ["O", 0.9526, 0.5619, 0.7095], ["O", 0.1499, 0.1081, 0.7671], ["O", 0.1613, 0.3412, 0.6152], ["B", 0.4862, 0.5454, 0.7277], ["O", 0.4356, 0.0022, 0.9011], ["O", 0.8871, 0.1537, 0.8214], ["Hf", 0.7395, 0.2085, 0.8287], ["B", 0.0717, 0.0159, 0.9398], ["B", 0.5126, 0.8979, 0.811], ["O", 0.9399, 0.3461, 0.6885], ["O", 0.1539, 0.9244, 0.7939], ["Hf", 0.4397, 0.6689, 0.7826], ["O", 0.5183, 0.5592, 0.6999], ["O", 0.3522, 0.6609, 0.9646], ["O", 0.497, 0.6551, 0.7438], ["O", 0.0009, 0.6456, 0.9281], ["O", 0.0913, 0.5691, 0.6681], ["B", 0.4347, 0.8809, 0.6723], ["O", 0.7439, 0.2735, 0.72], ["O", 0.0052, 0.9993, 0.9655], ["O", 0.4422, 0.4091, 0.741], ["O", 0.8536, 0.1276, 0.7144], ["O", 0.3259, 0.6556, 0.6149], ["Hf", 0.1994, 0.4989, 0.6409], ["O", 0.2189, 0.5896, 0.7711], ["B", 0.0653, 0.7823, 0.9405], ["O", 0.833, 0.196, 0.9638], ["O", 0.4741, 0.7525, 0.9114], ["O", 0.517, 0.2945, 0.9245], ["O", 0.8703, 0.3827, 0.9278], ["O", 0.0204, 0.012, 0.7053], ["O", 0.9968, 0.6445, 0.77], ["B", 0.1374, 0.4522, 0.7614], ["O", 0.4929, 0.4916, 0.968], ["Hf", 0.4696, 0.2118, 0.6516], ["B", 0.5941, 0.18, 0.7211], ["B", 0.7199, 0.7141, 0.9516], ["O", 0.181, 0.3533, 0.7649], ["O", 0.509, 0.2396, 0.723], ["O", 0.672, 0.8072, 0.9649], ["Hf", 0.2012, 0.7878, 0.7773], ["O", 0.6611, 0.2023, 0.6564], ["O", 0.6593, 0.6569, 0.927], ["Hf", 0.0053, 0.6845, 0.6409], ["Hf", 0.5221, 0.9334, 0.9284], ["O", 0.2816, 0.4012, 0.9211], ["O", 0.3846, 0.9688, 0.6619], ["O", 0.5864, 0.2943, 0.8205], ["B", 0.4455, 0.241, 0.835], ["O", 0.3256, 0.87, 0.7439], ["O", 0.4921, 0.9862, 0.9662], ["O", 0.0174, 0.5192, 0.6163], ["O", 0.2831, 0.1019, 0.6744], ["B", 0.096, 0.0105, 0.7903], ["Hf", 0.5647, 0.2046, 0.8938], ["B", 0.8038, 0.2428, 0.9388], ["B", 0.6184, 0.3109, 0.7923], ["O", 0.8958, 0.7572, 0.7071], ["O", 0.5426, 0.0365, 0.7192], ["O", 0.16, 0.8298, 0.6148], ["O", 0.8093, 0.1939, 0.6169], ["O", 0.6425, 0.8428, 0.6157], ["O", 0.6368, 0.3214, 0.9671], ["O", 0.8427, 0.5865, 0.6694], ["B", 0.1939, 0.2866, 0.9376], ["O", 0.5271, 0.8569, 0.6566], ["O", 0.3601, 0.1747, 0.616], ["O", 0.6652, 0.3138, 0.6149], ["O", 0.3495, 0.5009, 0.6632], ["O", 0.4195, 0.499, 0.7997], ["O", 0.3725, 0.1912, 0.966], ["B", 0.9922, 0.4903, 0.6885], ["O", 0.3842, 0.8174, 0.6982], ["O", 0.7546, 0.334, 0.7864], ["O", 0.4484, 0.2252, 0.8624], ["O", 0.1369, 0.1476, 0.9267], ["B", 0.5514, 0.3637, 0.7408], ["O", 0.6925, 0.4788, 0.7407], ["B", 0.8874, 0.6363, 0.6953], ["O", 0.1552, 0.2621, 0.7057], ["B", 0.4562, 0.484, 0.6754], ["O", 0.0618, 0.8949, 0.9269], ["O", 0.0566, 0.1397, 0.6607], ["O", 0.1467, 0.8152, 0.965], ["B", 0.8427, 0.2401, 0.7068], ["O", 0.5961, 0.8416, 0.8023], ["B", 0.4136, 0.907, 0.7212], ["Hf", 0.8647, 0.4694, 0.7514], ["O", 0.8162, 0.6854, 0.9662], ["O", 0.5589, 0.0257, 0.8238], ["O", 0.7352, 0.2559, 0.8663], ["B", 0.5591, 0.8912, 0.6287], ["O", 0.9888, 0.0013, 0.6178], ["O", 0.848, 0.6665, 0.6151], ["O", 0.9151, 0.8827, 0.6625], ["O", 0.5191, 0.2945, 0.7724], ["B", 0.5066, 0.2742, 0.9529], ["B", 0.9186, 0.0825, 0.8012], ["B", 0.9429, 0.881, 0.6914], ["O", 0.6987, 0.1393, 0.9212], ["B", 0.2525, 0.9636, 0.6704], ["O", 0.0109, 0.5096, 0.9667], ["B", 0.7184, 0.2343, 0.6304], ["Hf", 0.4428, 0.5865, 0.9356], ["O", 0.9954, 0.0122, 0.8078], ["Hf", 0.02, 0.1722, 0.7413], ["O", 0.0069, 0.3894, 0.7474], ["O", 0.3651, 0.8071, 0.8031], ["O", 0.1599, 0.3132, 0.9647], ["O", 0.1278, 0.8395, 0.6712]]}, "definitions": "The barrier for holes is the channel's valence edge less the insulator's, and that for electrons is the insulator's conduction edge less the channel's. By our own rule, the glass's valence edge passes over one filled level for every 20 anions, which in oxides usually puts it 0.2 to 0.7 eV under the highest, and with nitrogen can put it further. Its conduction edge passes over up to as many empty levels that are spread over fewer than ten atoms.", "run_times": ["r²SCAN and HSE06 on the channel's crystal (8 atoms): 8 s on 16 vCPUs (Intel Xeon).", "melt, quench and vibrations of the glass with PET-MAD, 6 runs (114 atoms): 2,106 to 2,471 s each on 4 vCPUs (AMD EPYC).", "r²SCAN relaxation of the glass in the DFT code, 6 runs (114 atoms): 298 to 547 s each on 16 vCPUs (AMD EPYC).", "levels of the glass in the DFT code, once with HSE06 and twice with dielectric-dependent PBE0, 6 runs (114 atoms): 301 to 802 s each on 16 vCPUs (AMD EPYC, Intel Xeon).", "melt and quench of the insulator on the channel with PET-MAD, 10 runs (286 atoms): 1,224 to 2,469 s each on 16 vCPUs (AMD EPYC).", "r²SCAN relaxation of the stack in the DFT code, 10 runs (382 atoms): 281 to 512 s each on 16 vCPUs (Intel Xeon)."]}